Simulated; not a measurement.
{"step": "CH2C(O)CHCCHC* → CCHCCHCO* + CH2*", "face": "Ir(111)", "about": "Part of a network of reactions for the thermal atomic layer deposition of Ir on itself. The slab was cut from the crystal at rev-vdW-DF2's lattice (a = 3.859 Å), and is 11.1 Å thick, with its lowest 67% of atoms held. In rev-vdW-DF2's tests of this slab with Cl, CO and an adatom, a finer k-mesh than the energies' moved an energy of adsorption by up to 0.02 eV (1.0%), a wider cell (where the site was the same) by 0.05 eV (2.3%), and more held layers by 0.06 eV (2.9%), where the percentages are of those energies' mean size.", "method": "Plane-wave PAW DFT in our DFT code. rev-vdW-DF2 made the structures and vibrations, from starts that learned potentials proposed, and r²SCAN+rVV10, optB88-vdW and RPBE are single points on those structures. optB88-vdW is close kin to rev-vdW-DF2, so their agreement shows little, and RPBE has no dispersion, so it binds large fragments too weakly. A star marks what is adsorbed. Each fragment is alone in its cell on a clean face, where a film that grows is crowded and rough. Energies are electronic, with no zero-point energy unless they say so. The slab is Ir96, with its lowest 64 atoms held, in a cell of 1.03 nm² by 27.5 Å, with a dipole correction. Its k-mesh is 2×2 shifted for structures and 3×3 shifted for energies, which are extrapolated from a Gaussian smearing of 0.2 eV. Each energy had a search for lower electronic states. rev-vdW-DF2's also tested for a magnet, and the other methods have spin only where it found one. Wavenumbers are with the slab held still, so by the reduced mass the stretch of a bond to one of its atoms is too low, by up to about half where that atom is much the lighter. Reactants and products are each at their lowest found, and apart, from runs that aren't among those timed here. Atoms count as bonded within 1.22 times the sum of their covalent radii plus 0.1 Å, and hollows of different stacking aren't told apart.", "search": "The learned potential PET-MAD began 18 scans and 40 guesses with the bonds half made, and refined the lowest, which it also tried at 24 other places. Another learned potential climbed from 32 copies of the lowest tops. DFT tried 1 of the lowest paths, and a lower one may exist. Moves between sites and conformers are taken to be faster than the step. One calculator jumped between all these structures, which is the likely cause of any warning on its trajectory's energy.", "known_errors": ["Against 15 barriers of small molecules on Ru, Rh, Ir and NiAl, derived from measurements (three are those of functionals that match molecular beams, one of them RPBE), the mean absolute error was 0.41 eV (46% of the mean size) in rev-vdW-DF2, 0.50 (55%) in r²SCAN+rVV10, 0.35 (39%) in optB88-vdW and 0.16 (18%) in RPBE. On average rev-vdW-DF2 put the 7 from the gas 0.56 eV (77%) too low, the 5 splittings on the surface 0.29 eV (31%) too low and the 3 recombinations 0.28 eV (22%) too high. In rev-vdW-DF2, 29 differences between them of over 0.2 eV (0.87 on average) were 58% off, and 86% had the right sign. So rev-vdW-DF2 missed our pass mark (0.2 eV and 25%, with differences under 50% off and 85% right in sign). RPBE met it. Trends between faces are barely tested. No measured case had a halogen, a precursor or a large ligand, or was on Mo or a silicide.", "A random 162 steps were searched again on PET-MAD alone, about three times as hard and from another seed. In rev-vdW-DF2 its top was over 0.1 eV lower (about 14% of a typical barrier) in 24, and that much higher in 11. Only 10 of the lower ones were converged saddles that lead to the products, and those were at most 0.5 eV lower.", "As a test of the program alone, VASP made r²SCAN+rVV10 single points on the same structures for 1099 steps of smaller fragments without spin. Its barriers differed from our DFT code's by a mean 0.004 eV (0.6% of their mean size), and by at most 0.03."], "outcome": "The top is a saddle that was converged on DFT's forces, with a negative curvature along its mode. DFT relaxations from its two sides gave the structures before and after it. Those could stop at 0.05 eV/Å, so either may be a shelf and no true minimum.", "top_above_the_reactants_eV": {"rev-vdW-DF2": 1.19, "r²SCAN+rVV10": 1.37, "optB88-vdW": 1.23, "RPBE": 1.06, "range": "0.31 eV, 26% of their mean size (0.18 eV without RPBE)"}, "reaction_energy_eV": {"rev-vdW-DF2": 0.21, "r²SCAN+rVV10": 0.32, "optB88-vdW": 0.2, "RPBE": -0.04, "range": "0.36 eV, 187% of their mean size (0.12 eV without RPBE)", "signs": "differ, but only by RPBE's"}, "rates": {"about": "By transition-state theory, at kT/h over the highest in free energy of the top and the two sides, with no tunnelling, diffusion or count of equivalent paths. Where two fragments meet, a constant is per site, and is to be multiplied by both coverages. The adsorbate's atoms vibrate harmonically on a rigid slab, with imaginary modes and those under 50 cm⁻¹ raised to that, which understates the entropy of what is loosely bound.", "°C": [200, 300, 400], "forward": {"rev-vdW-DF2_zero_point_change_to_the_top_eV": -0.09, "rev-vdW-DF2_prefactor_over_the_top_at_300_°C_per_s": "2.5e+13", "log10_rate_constant_per_s": {"rev-vdW-DF2": [1.5, 3.7, 5.2], "r²SCAN+rVV10": [-0.3, 2.1, 3.9], "optB88-vdW": [1.1, 3.4, 4.9], "RPBE": [3.0, 4.9, 6.2], "range": [3.3, 2.8, 2.3], "range_without_RPBE": [1.8, 1.6, 1.3]}}, "backward": {"rev-vdW-DF2_zero_point_change_to_the_top_eV": 0.01, "rev-vdW-DF2_prefactor_over_the_top_at_300_°C_per_s": "3.0e+12", "log10_rate_constant_per_s": {"rev-vdW-DF2": [1.9, 3.8, 5.1], "r²SCAN+rVV10": [1.2, 3.2, 4.6], "optB88-vdW": [1.4, 3.4, 4.7], "RPBE": [0.7, 2.8, 4.2], "range": [1.2, 1.0, 0.9], "range_without_RPBE": [0.7, 0.6, 0.5]}}}, "in_rev-vdW-DF2": {"apart": {"CH2C(O)CHCCHC*": "C to 3 Ir; C to 1 Ir (×3); C to 2 Ir; O to 1 Ir", "CH2*": "C to 2 Ir", "CCHCCHCO*": "C to 3 Ir; C to 1 Ir (×3); C to 2 Ir"}, "along_the_path": {"before": {"eV_against_the_top_on_the_structures_mesh": -0.93, "parting_C7–C8_Å": 1.5, "bonded": "C to 3 Ir; C to 1 Ir (×3); C to 2 Ir"}, "top": {"eV_against_the_top_on_the_structures_mesh": 0.0, "parting_C7–C8_Å": 1.81, "bonded": "C to 3 Ir; C to 1 Ir (×3); C to 2 Ir (×2)"}, "after": {"eV_against_the_top_on_the_structures_mesh": -0.63, "parting_C7–C8_Å": 2.6, "bonded": "C to 3 Ir; C to 1 Ir (×3); C to 2 Ir (×2)"}}, "at_the_top": {"bonds_to_the_slab_Å": {"C1–Ir(s)": [1.99, 2.04, 2.11], "C2–Ir(s)": [2.19], "C4–Ir(s)": [2.03, 2.35], "C5–Ir(s)": [2.19], "C7–Ir(s)": [2.33], "C8–Ir(s)": [2.15, 2.23]}, "own_bonds_Å": {"C1–C2": 1.46, "C2–C4": 1.45, "C4–C5": 1.47, "C5–C7": 1.51, "C7–C8": 1.81, "C7–O11": 1.21}, "bader_charge_e": -0.82, "bader_charges_e": {"C1": -0.37, "C2": -0.06, "C4": -0.18, "C5": -0.08, "C7": 0.92, "C8": -0.29, "O11": -1.07}, "work_function_eV": {"clean": 5.75, "with_it": 5.26}, "d_band_centre_of_the_bonded_atoms_when_clean_eV": -2.13, "largest_move_of_a_slab_atom_Å": 0.15, "wavenumbers_cm-1": "406i 118 140 202 246 323 367 391 436 460 484 511 525 538 566 654 707 840 857 881 938 1025 1063 1101 1133 1256 1285 1318 1649 2939 2984 3038 3050", "structure_Å": "C1 0.00 0.00 1.28; C2 -1.17 -0.29 2.09; H3 -1.14 -1.01 2.92; C4 -2.42 0.31 1.66; C5 -3.74 -0.17 2.11; H6 -3.76 -0.95 2.88; C7 -4.89 0.78 2.29; C8 -4.67 2.53 1.84; H9 -5.45 3.01 2.45; H10 -3.68 2.54 2.33; O11 -5.80 0.60 3.08; Ir(s) -1.36 -1.01 0.03; Ir(s) 1.42 -0.93 0.15; Ir(s) 0.08 1.55 0.04; Ir(s) -2.60 1.47 0.01; Ir(s) -4.11 -0.95 0.09; Ir(s) -5.40 1.46 0.12; Ir(s) -4.05 3.77 0.10"}}, "run_times": ["a search for a fragment's poses with the learned potential PET-MAD (107 atoms): 1,083 s on 16 vCPUs (AMD EPYC).", "a search for a step's saddles with the learned potential PET-MAD (107 atoms): 979 s on 16 vCPUs (AMD EPYC).", "rev-vdW-DF2 search for a saddle and its ends in our DFT code, with the learned potential PET-MAD choosing the steps (107 atoms): 756 s on 16 vCPUs (AMD EPYC).", "rev-vdW-DF2 relaxation of a slab in our DFT code (96 atoms): 58 s on 16 vCPUs (AMD EPYC).", "rev-vdW-DF2 single point on a slab in our DFT code, with a search for lower electronic states, 3 runs (96 to 107 atoms): 30 to 617 s each on 16 vCPUs (AMD EPYC).", "r²SCAN+rVV10 single point on a slab in our DFT code, with a search for lower electronic states, 2 runs (96 to 107 atoms): 206 to 414 s each on 16 vCPUs (AMD EPYC).", "optB88-vdW single point on a slab in our DFT code, with a search for lower electronic states, 2 runs (96 to 107 atoms): 52 to 89 s each on 16 vCPUs (AMD EPYC).", "RPBE single point on a slab in our DFT code, with a search for lower electronic states, 2 runs (96 to 107 atoms): 39 to 89 s each on 16 vCPUs (AMD EPYC).", "searches for saddles and their ends with a learned potential, and not DFT (107 atoms): 7 s on one shared H100.", "rev-vdW-DF2 force constants of an adsorbate by finite differences in our DFT code, 2 runs (107 atoms): 1,047 to 1,265 s each on 16 vCPUs (AMD EPYC)."]}